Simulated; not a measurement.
{"material": "amorphous SiO₂/largely crystalline HfO₂ with an oxide layer of 75% Ac and 25% Mg", "family": "dipole layers between amorphous silica and largely crystalline hafnia", "design": {"dopant": "Mg", "codopant": "Ac", "share": 75}, "added_cations_1e14_per_cm2": {"Ac": 5.44, "Mg": 1.81}, "method": "Learned potentials made this structure. NEP89 quenched the two films, and PET-MAD relaxed them, and then, with every mass set to 25 u, melted the middle of the stack at 5000 K, held it at 3200 K for 4.5 ps, cooled it to 1400 K in 9 ps and then to 100 K, and relaxed it. r²SCAN at 500 eV (PAW, Γ point, dipole correction) then relaxed it for up to 12 steps, towards 0.12 eV/Å. Atoms tagged 0 stayed where the potentials put them, and those tagged 2 moved as one body. The undoped stacks' and crystalline oxides' values were calculated beforehand in the DFT code, with the same PAW files. A threshold shift is the vacuum step of a blank, which is the same stack with a layer of HfO₂, less this stack's.", "check_against_measurements": "This method missed its check: for six elements, differences between mean shifts were 0.32 V off, where 0.25 was allowed and predicting no change gives 0.44. That supports a large change's direction, and not its size. The other quantities are unchecked. No measured shift was compared for Ac.", "limits": "There is no silicon channel, gate metal or fixed charge, and the layer was put at the interface by hand. The potentials have no explicit long-range electrostatics. PET-MAD's energies favour large dipoles more than r²SCAN's do, so it probably exaggerates differences between layers. The slab's free faces can set its gap. The melt's height is fixed by an assumed volume for each oxide, which the added thickness mostly repeats.", "note": "This is one small glass. Its step scatters from glass to glass by 0.6 to 1.2 V, depending on the layer, so only the mean of many is a prediction. A state's shares are as the DFT code divides it among the atoms, and another division would give other shares.", "zero_of_the_shifts": "The blank only adds HfO₂ to HfO₂, which should shift nothing, yet its vacuum step lies 0.26 ± 0.05 V from that of the stack with no layer, for an unknown cause. So the zero of these shifts is unsure by about that much, and those from the blank were mostly more negative than the measured ones.", "threshold_shift_of_all_cells_V": {"mean": -0.437, "standard_error": 0.076, "cells": 127, "mean_from_the_stack_with_no_layer": -0.168}, "r2SCAN": {"vacuum_step_hafnia_less_silica_eV": -2.666, "slab_gap_eV": 3.277, "highest_filled_state_shares": {"O": 0.94, "Si": 0.04, "Hf": 0.0, "Ac": 0.0, "Mg": 0.01}, "lowest_empty_state_shares": {"O": 0.39, "Si": 0.0, "Hf": 0.61, "Ac": 0.0, "Mg": 0.0}, "threshold_shift_V": 1.021, "largest_force_left_eV_per_angstrom": 0.139, "dopants": {"Ac": {"effective_coordination_number": 5.65, "oxygen_bond_angstrom": 2.517, "share_of_its_oxygens_on_Si": 0.45, "share_of_its_oxygens_on_Hf": 0.62}, "Mg": {"effective_coordination_number": 4.14, "oxygen_bond_angstrom": 2.021, "share_of_its_oxygens_on_Si": 0.44, "share_of_its_oxygens_on_Hf": 0.56}}, "Si_O_Si_bridges": 41, "oxygens_on_one_Si": 14, "O_O_bonds": 0}, "structure_from_the_learned_potentials": {"cell_angstrom": [10.5, 10.5, 29.0], "elements": "O Si Si O O Si Si O O Si O O Si O O O O O Si O O O O O O O O O Si O O Si O O O Si Si O O O Si O O O Si O O Si O O Si Si Si O Si O O O O Si O O Si Si Si O Si Si O O O O O O Hf O Hf Hf O O O O Hf Hf O Hf O O O O O O Hf Hf O O Hf Hf O O Hf O O Hf Hf O O O O Hf Hf O O Hf O O Hf O O O O O Hf O O Hf O Hf O Hf O O O O Hf O O O Hf O O O O Hf O Ac O Ac Mg O Ac O Ac O O O Ac O Ac O O Mg O", "tags": "0111010000010110100011110101010100000000111101111010001110010101110110011122112221212211122212112211221222211112112111221212121112222212112211211111111111111111111", "positions_angstrom": [[0.079, 10.281, 7.561], [9.203, 1.935, 10.813], [7.351, 6.122, 10.36], [8.186, 2.859, 9.964], [1.404, 2.57, 7.358], [6.944, 3.372, 9.023], [5.028, 10.358, 6.926], [2.867, 2.865, 5.247], [10.083, 4.404, 7.581], [9.795, 4.608, 5.97], [2.537, 8.238, 8.33], [10.031, 1.13, 9.668], [1.362, 2.436, 5.736], [8.067, 8.668, 12.003], [4.054, 0.692, 10.52], [9.0, 10.304, 5.402], [6.925, 7.577, 9.784], [5.268, 10.115, 8.505], [1.043, 3.939, 8.157], [8.203, 4.44, 5.618], [8.544, 9.431, 9.404], [5.028, 3.249, 16.114], [2.575, 5.232, 11.88], [0.578, 9.184, 9.859], [4.459, 1.349, 6.622], [1.39, 3.821, 9.759], [0.972, 0.906, 5.346], [4.196, 8.534, 10.744], [0.024, 10.211, 5.924], [5.443, 0.486, 15.704], [4.045, 9.175, 6.393], [4.782, 2.085, 10.935], [6.815, 3.069, 7.402], [0.403, 8.743, 5.403], [2.076, 5.134, 7.763], [9.358, 0.05, 8.614], [3.682, 5.298, 7.984], [0.218, 3.483, 5.209], [10.279, 6.094, 5.52], [7.656, 1.917, 5.283], [5.357, 1.767, 16.686], [0.123, 5.452, 12.508], [8.927, 6.298, 10.889], [5.634, 1.91, 12.277], [0.621, 7.326, 6.143], [3.784, 5.242, 9.621], [8.666, 0.716, 11.725], [4.82, 9.846, 10.072], [6.314, 9.989, 10.804], [2.228, 7.192, 5.932], [10.465, 6.663, 11.381], [4.264, 2.882, 6.094], [7.805, 0.562, 6.148], [8.265, 0.832, 7.693], [0.456, 2.093, 13.181], [5.64, 2.702, 9.691], [7.056, 4.993, 9.242], [6.435, 10.212, 6.143], [4.238, 3.925, 7.351], [1.538, 4.937, 13.162], [4.31, 6.599, 7.231], [6.492, 5.949, 11.719], [3.308, 7.849, 6.941], [2.76, 4.319, 10.517], [1.074, 7.953, 9.017], [10.123, 2.731, 11.898], [7.058, 3.302, 5.831], [7.506, 8.916, 10.508], [0.988, 6.677, 10.122], [5.545, 3.432, 5.214], [0.199, 7.421, 7.727], [4.135, 1.588, 17.838], [9.948, 7.302, 20.011], [6.182, 8.725, 14.007], [4.076, 3.792, 22.265], [0.194, 3.794, 23.739], [5.501, 9.242, 19.617], [5.287, 8.826, 15.818], [5.491, 5.546, 21.782], [2.962, 5.541, 21.977], [2.636, 0.29, 23.788], [3.653, 8.231, 15.019], [6.739, 2.041, 23.366], [5.589, 5.386, 19.665], [8.213, 5.542, 21.977], [6.74, 9.04, 23.366], [1.33, 1.893, 17.646], [9.493, 3.773, 20.137], [1.512, 3.647, 19.689], [7.885, 7.29, 23.789], [5.445, 3.794, 23.737], [5.489, 2.044, 21.78], [5.846, 5.225, 16.088], [1.491, 9.039, 23.367], [6.744, 3.566, 19.676], [6.742, 0.425, 19.922], [1.49, 5.54, 23.368], [4.077, 7.292, 22.266], [8.535, 0.299, 16.295], [9.862, 5.172, 18.002], [1.49, 2.041, 23.365], [0.194, 0.294, 23.739], [1.529, 0.412, 19.686], [9.328, 3.791, 22.265], [9.326, 7.293, 22.266], [0.194, 7.296, 23.741], [0.24, 2.045, 21.782], [10.163, 2.055, 14.634], [7.008, 9.05, 18.287], [0.424, 5.423, 19.676], [8.257, 3.961, 18.362], [2.963, 9.04, 21.977], [6.42, 7.226, 16.314], [5.453, 1.986, 19.663], [7.886, 0.29, 23.788], [1.387, 10.261, 16.285], [10.328, 1.105, 16.328], [4.269, 3.75, 19.992], [2.635, 7.288, 23.79], [2.962, 2.043, 21.976], [7.334, 5.845, 18.925], [8.212, 9.042, 21.977], [2.571, 0.036, 17.99], [2.636, 3.79, 23.791], [4.639, 5.605, 17.798], [9.326, 0.292, 22.264], [1.89, 8.694, 18.568], [0.308, 2.074, 19.611], [9.338, 2.104, 18.059], [4.075, 0.292, 22.264], [5.444, 0.296, 23.738], [0.241, 5.546, 21.783], [8.212, 2.042, 21.976], [5.444, 7.295, 23.741], [0.32, 9.169, 19.702], [0.241, 9.045, 21.781], [4.314, 9.159, 17.818], [9.574, 7.57, 15.234], [6.741, 5.54, 23.367], [5.491, 9.044, 21.782], [4.634, 7.32, 20.005], [7.629, 4.565, 16.513], [7.886, 3.79, 23.79], [8.131, 0.262, 18.371], [2.046, 5.941, 14.301], [7.953, 6.896, 13.602], [9.732, 9.462, 18.072], [6.986, 0.398, 13.303], [10.482, 9.903, 11.513], [1.527, 3.342, 13.48], [1.178, 8.326, 14.618], [5.704, 5.714, 14.236], [8.655, 7.326, 17.451], [4.211, 0.255, 20.087], [0.88, 0.558, 12.892], [9.471, 0.353, 20.12], [4.433, 6.987, 12.521], [6.618, 1.814, 17.747], [2.763, 3.929, 17.683], [1.986, 5.983, 18.614], [3.51, 3.058, 11.123], [3.332, 7.351, 18.423], [0.164, 7.984, 12.34]]}, "structure_after_r2SCAN": {"cell_angstrom": [10.5, 10.5, 29.0], "elements": "O Si Si O O Si Si O O Si O O Si O O O O O Si O O O O O O O O O Si O O Si O O O Si Si O O O Si O O O Si O O Si O O Si Si Si O Si O O O O Si O O Si Si Si O Si Si O O O O O O Hf O Hf Hf O O O O Hf Hf O Hf O O O O O O Hf Hf O O Hf Hf O O Hf O O Hf Hf O O O O Hf Hf O O Hf O O Hf O O O O O Hf O O Hf O Hf O Hf O O O O Hf O O O Hf O O O O Hf O Ac O Ac Mg O Ac O Ac O O O Ac O Ac O O Mg O", "tags": "0111010000010110100011110101010100000000111101111010001110010101110110011122112221212211122212112211221222211112112111221212121112222212112211211111111111111111111", "positions_angstrom": [[0.079, 10.281, 7.561], [9.082, 1.933, 10.74], [7.254, 6.196, 10.128], [8.117, 2.917, 9.911], [1.404, 2.57, 7.358], [6.896, 3.448, 8.979], [5.028, 10.358, 6.926], [2.867, 2.865, 5.247], [10.083, 4.404, 7.581], [9.795, 4.608, 5.97], [2.537, 8.238, 8.33], [9.992, 1.169, 9.633], [1.362, 2.436, 5.736], [7.91, 8.587, 11.954], [4.064, 0.868, 10.476], [9.0, 10.304, 5.402], [6.87, 7.675, 9.6], [5.268, 10.115, 8.505], [1.043, 3.939, 8.157], [8.203, 4.44, 5.618], [8.567, 9.462, 9.47], [4.193, 3.252, 15.617], [2.323, 5.169, 11.97], [0.59, 9.204, 9.826], [4.459, 1.349, 6.622], [1.35, 3.803, 9.762], [0.972, 0.906, 5.346], [3.99, 8.721, 10.574], [0.024, 10.211, 5.924], [4.711, 0.466, 15.31], [4.045, 9.175, 6.393], [4.794, 2.236, 10.96], [6.815, 3.069, 7.402], [0.403, 8.743, 5.403], [2.076, 5.134, 7.763], [9.358, 0.05, 8.614], [3.682, 5.298, 7.984], [0.218, 3.483, 5.209], [10.279, 6.094, 5.52], [7.656, 1.917, 5.283], [4.564, 1.79, 16.208], [-0.088, 5.452, 12.489], [8.817, 6.271, 10.723], [5.687, 2.064, 12.26], [0.621, 7.326, 6.143], [3.679, 5.294, 9.661], [8.555, 0.703, 11.635], [4.754, 9.994, 10.034], [6.233, 10.016, 10.778], [2.228, 7.192, 5.932], [10.319, 6.628, 11.291], [4.264, 2.882, 6.094], [7.805, 0.562, 6.148], [8.265, 0.832, 7.693], [0.17, 1.972, 13.09], [5.57, 2.89, 9.684], [7.038, 5.075, 9.001], [6.435, 10.212, 6.143], [4.238, 3.925, 7.351], [1.249, 4.792, 13.192], [4.31, 6.599, 7.231], [6.307, 5.958, 11.401], [3.308, 7.849, 6.941], [2.669, 4.335, 10.565], [1.071, 7.959, 9.008], [9.985, 2.751, 11.814], [7.058, 3.302, 5.831], [7.417, 8.948, 10.468], [0.931, 6.66, 10.102], [5.545, 3.432, 5.214], [0.199, 7.421, 7.727], [3.355, 1.616, 17.374], [9.119, 7.325, 19.51], [5.773, 8.642, 13.761], [3.215, 3.788, 21.786], [-0.667, 3.79, 23.261], [4.678, 9.23, 19.127], [4.684, 8.809, 15.407], [4.63, 5.542, 21.303], [2.101, 5.537, 21.498], [1.775, 0.286, 23.309], [3.176, 8.078, 14.492], [5.878, 2.037, 22.887], [4.72, 5.347, 19.181], [7.352, 5.538, 21.499], [5.879, 9.036, 22.887], [0.563, 1.814, 17.27], [8.666, 3.769, 19.685], [0.701, 3.694, 19.115], [7.024, 7.286, 23.31], [4.584, 3.79, 23.258], [4.628, 2.04, 21.301], [5.086, 5.198, 15.647], [0.63, 9.035, 22.888], [5.897, 3.548, 19.226], [5.852, 0.453, 19.43], [0.629, 5.536, 22.889], [3.216, 7.288, 21.788], [7.701, 0.316, 15.821], [9.04, 5.113, 17.542], [0.629, 2.037, 22.887], [-0.666, 0.29, 23.26], [0.679, 0.433, 19.358], [8.466, 3.788, 21.787], [8.466, 7.289, 21.787], [-0.667, 7.292, 23.263], [-0.621, 2.041, 21.303], [9.659, 1.883, 14.399], [6.229, 9.08, 17.838], [-0.368, 5.42, 19.157], [7.42, 3.919, 17.905], [2.102, 9.036, 21.499], [5.6, 7.148, 16.059], [4.578, 2.03, 19.171], [7.025, 0.286, 23.309], [0.803, 10.152, 15.998], [9.641, 0.853, 16.061], [3.437, 3.733, 19.627], [1.774, 7.284, 23.311], [2.101, 2.039, 21.498], [6.501, 5.789, 18.502], [7.351, 9.038, 21.498], [1.872, 0.059, 17.735], [1.775, 3.787, 23.312], [3.76, 5.517, 17.361], [8.465, 0.288, 21.785], [1.185, 8.704, 18.342], [-0.476, 2.118, 19.156], [8.557, 2.08, 17.623], [3.214, 0.288, 21.786], [4.583, 0.292, 23.259], [-0.62, 5.542, 21.304], [7.351, 2.039, 21.497], [4.583, 7.291, 23.262], [-0.495, 9.202, 19.246], [-0.62, 9.041, 21.303], [3.539, 9.127, 17.381], [9.054, 7.48, 15.034], [5.88, 5.536, 22.888], [4.63, 9.041, 21.304], [3.8, 7.3, 19.555], [6.859, 4.535, 16.067], [7.025, 3.786, 23.311], [7.28, 0.325, 17.918], [1.59, 5.544, 14.577], [7.612, 6.602, 13.356], [9.028, 9.626, 17.549], [6.859, 0.34, 13.284], [10.289, 9.878, 11.406], [1.215, 3.197, 13.544], [0.75, 8.148, 14.488], [5.268, 5.636, 13.818], [7.861, 7.315, 17.079], [3.329, 0.228, 19.586], [0.67, 0.48, 12.811], [8.584, 0.335, 19.671], [4.161, 7.065, 12.155], [5.837, 1.903, 17.272], [1.788, 4.012, 16.789], [1.079, 6.036, 17.966], [3.498, 3.163, 11.222], [2.534, 7.3, 17.972], [-0.019, 7.965, 12.201]]}, "run_times": ["melt and quench of 2 cells with the learned potential PET-MAD, 64 runs (163 atoms): 2,132 to 4,833 s each on 4 vCPUs (AMD EPYC, Intel Xeon).", "r²SCAN relaxation, 127 runs (163 atoms): 269 to 2,180 s each on 16 vCPUs (AMD EPYC, Intel Xeon).", "HSE06 single point, 4 runs (163 atoms): 701 to 1,604 s each on 16 vCPUs (AMD EPYC, Intel Xeon)."]}